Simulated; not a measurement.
{"material": "amorphous In₇₄Hf₂₆ oxide", "family": "amorphous oxide semiconductors", "design": {"base": "In", "second": "Hf", "second_percent": 26, "third": null, "third_percent": 0, "fourth": null, "fourth_percent": 0}, "nominal_atomic_percent": {"Hf": 9.89, "In": 28.14, "O": 61.98}, "method": "One cell of this glass, which learned potentials quenched from the melt and DFT then relaxed. One cell's values scatter about the glass's. Springs kept the hot anions from pairing. So fast a quench leaves more disorder than a real glass has, and the composition may really crystallise or unmix. VASP then calculated the cells in r²SCAN+rVV10 at one k-point, without spin. A cell counts as relaxed if no force is over 0.15 eV/Å. A learned potential proposes how the ions follow a strain or a field, and directions in which it slides are pinned. That can leave one cell's modulus a fifth too high. The moduli are Voigt's averages, an upper bound. Neighbours are counted within 1.32 times the cation's usual distance to its three nearest anions, and their means are over the cations. The mean bond length averages each kind of bond's median. The formation energy is from the elements' crystals and molecules, whose runs had their own cutoff and k-meshes, with no correction. The electrons' responses are plain r²SCAN's. ε∞ is from our DFT code, by perturbation theory on a 3×3×3 mesh, with the cells as VASP had relaxed them. The ions' part of κ is VASP's, with Born charges from a finite field at one k-point. The spectrum is VASP's, of independent electrons on a 3×3×3 mesh, with the empty bands raised by HSE06's shift. Tauc's line is fitted where α is 30,000 to 200,000 per cm, and no gap is given where it ends well below the cells' lowest transitions. The index is at 633 nm, from our DFT code's ε∞, with that spectrum's dispersion.", "check_against_measurements": {"summary": "Against measurements on dense films and bulk glasses of oxides and oxynitrides, this method's mean error, and its root-mean-square error in a change, were: density 1% low and 5% (45 cases); Young's modulus 18% low and 21% (29 cases); index 1% high and 3% (34 cases); dielectric constant κ 3% low and 37% (76 cases); Tauc gap 13% low and 23% (31 cases, and 1 with no value). Over amorphous materials of all sorts, they were 1% high and 2% for 50 bond lengths, and 1% high and 13% for 53 coordination numbers. No formation energy or thermal conductivity was compared. Those cases had ε∞ from VASP's finite field at one k-point, so the index and κ with our DFT code's ε∞ haven't been compared with measurements.", "properties": {"density": {"bar": "met", "least_change_taken_as_resolved": "12%"}, "Young's modulus": {"bar": "missed, with an error in a change of 21% (23% among films), against a bar of 11% and 64% for predicting no change", "least_change_taken_as_resolved": "26%"}, "refractive index": {"bar": "missed, with an error in a change of 4.1% among films, against a bar of 3.5% and 19% for predicting no change", "least_change_taken_as_resolved": "7%"}, "dielectric constant κ": {"bar": "missed, with an error in a change of 37% (45% among films), against a bar of 15% and 90% for predicting no change", "least_change_taken_as_resolved": "57%"}, "mean bond length": {"bar": "missed, with an error in a change of 2.7% among films, against a bar of 2% and 22% for predicting no change", "least_change_taken_as_resolved": "4%"}, "mean coordination number": {"bar": "missed, with an error in a change of 13% (15% among films), against a bar of 10% and 69% for predicting no change", "least_change_taken_as_resolved": "17%"}}}, "atoms_in_the_cell": {"Hf": 10, "In": 28, "O": 62}, "density_g_per_cm3": 7.479, "youngs_modulus_gpa": 107.654, "mean_coordination": 5.526, "mean_bond_length_angstrom": 2.127, "formation_energy_ev_per_atom": -2.341, "static_dielectric_constant": 18.851, "refractive_index": 2.132, "bulk_modulus_gpa": 111.198, "shear_modulus_gpa": 40.21, "electronic_dielectric_constant": 4.35, "hse06_gap_between_levels_at_gamma_ev": 2.873, "failures": [], "structure_from_the_learned_potential": {"cubic_cell_side_angstrom": 11.032, "positions_angstrom": {"Hf": [[6.577, 4.71, 1.028], [2.908, 5.57, 1.136], [5.129, 7.0, 9.502], [4.637, 8.137, 6.087], [10.056, 5.193, 1.04], [2.512, 3.374, 6.5], [8.316, 4.93, 3.979], [9.98, 7.548, 8.462], [0.527, 2.408, 0.772], [4.938, 4.702, 4.209]], "In": [[1.362, 7.045, 6.194], [1.776, 0.824, 3.476], [6.576, 10.682, 0.368], [10.936, 10.646, 10.032], [5.467, 3.427, 8.921], [5.544, 7.594, 2.304], [4.646, 10.652, 3.225], [9.61, 10.527, 2.195], [1.955, 4.95, 9.209], [4.165, 2.425, 1.038], [2.579, 10.551, 6.272], [7.092, 1.957, 2.96], [2.352, 8.325, 9.171], [10.081, 4.063, 7.219], [7.256, 6.133, 6.732], [7.144, 9.68, 5.039], [4.954, 1.316, 5.98], [8.565, 2.195, 10.164], [10.207, 10.312, 6.274], [2.077, 8.374, 3.315], [2.938, 0.937, 9.155], [0.216, 8.054, 0.808], [8.024, 1.775, 6.593], [10.354, 2.336, 4.367], [6.912, 9.757, 8.313], [1.187, 4.747, 3.856], [8.03, 7.78, 0.071], [9.915, 7.738, 4.162]], "O": [[2.73, 10.147, 2.597], [7.998, 10.637, 6.734], [10.519, 8.099, 6.297], [3.507, 0.627, 4.641], [4.477, 1.854, 10.056], [3.486, 7.365, 2.047], [8.213, 6.77, 4.921], [6.283, 0.554, 4.416], [7.908, 0.567, 1.767], [1.253, 1.268, 10.199], [9.451, 6.209, 2.728], [9.191, 5.904, 7.612], [6.767, 4.607, 5.313], [0.015, 3.827, 2.354], [5.875, 6.655, 0.302], [9.554, 9.306, 0.423], [2.304, 10.176, 8.296], [10.42, 9.615, 8.349], [10.089, 4.424, 5.081], [3.898, 7.601, 7.876], [6.309, 5.739, 2.881], [8.201, 5.754, 0.374], [6.15, 2.092, 7.426], [3.196, 6.574, 10.223], [9.044, 9.741, 4.238], [10.298, 6.82, 10.369], [3.017, 1.463, 7.146], [0.884, 10.649, 5.108], [2.299, 1.993, 1.782], [1.071, 6.822, 8.293], [1.387, 9.264, 10.71], [1.806, 4.07, 0.051], [5.158, 0.603, 1.509], [0.937, 6.195, 1.357], [3.557, 4.05, 8.194], [10.106, 3.597, 10.86], [10.071, 1.422, 6.247], [0.862, 6.845, 4.135], [6.084, 5.58, 8.454], [0.926, 3.729, 7.858], [6.609, 8.187, 6.695], [4.248, 3.284, 5.423], [8.11, 8.092, 9.039], [3.165, 4.798, 2.994], [2.696, 8.517, 5.438], [2.087, 5.187, 5.78], [8.153, 3.886, 2.17], [5.437, 8.862, 4.045], [10.003, 1.031, 0.163], [5.526, 3.246, 2.595], [4.693, 6.41, 5.165], [6.926, 8.912, 1.475], [5.573, 8.965, 9.736], [0.051, 8.946, 2.691], [8.27, 2.598, 4.55], [4.854, 10.199, 6.566], [4.524, 4.455, 0.476], [10.861, 1.149, 2.667], [8.687, 2.943, 8.2], [6.819, 3.259, 10.602], [1.383, 2.717, 4.764], [7.489, 0.266, 9.684]]}}, "structure_relaxed_by_dft": {"cubic_cell_side_angstrom": 10.998, "positions_angstrom": {"Hf": [[6.575, 4.664, 1.043], [2.898, 5.587, 1.143], [5.152, 6.997, 9.473], [4.591, 8.127, 6.059], [10.135, 5.209, 0.962], [2.497, 3.385, 6.485], [8.335, 4.913, 3.959], [9.92, 7.495, 8.452], [0.556, 2.399, 0.781], [4.933, 4.671, 4.191]], "In": [[1.286, 7.034, 6.164], [1.744, 0.791, 3.43], [6.417, 10.633, 0.276], [0.224, 10.746, 9.726], [5.533, 3.417, 8.909], [5.528, 7.562, 2.35], [4.602, 10.569, 3.202], [9.557, 10.579, 2.034], [1.962, 4.979, 9.172], [4.189, 2.414, 1.056], [2.529, 10.532, 6.239], [7.091, 1.908, 2.947], [2.382, 8.334, 9.151], [9.984, 3.984, 7.292], [7.205, 6.128, 6.664], [7.138, 9.597, 4.977], [4.941, 1.298, 5.904], [8.523, 2.021, 10.337], [10.144, 10.264, 6.255], [2.027, 8.313, 3.256], [3.064, 1.041, 9.063], [0.16, 8.108, 0.75], [7.996, 1.731, 6.677], [10.33, 2.262, 4.478], [6.964, 9.676, 8.295], [1.177, 4.728, 3.863], [7.912, 7.716, 0.161], [9.859, 7.766, 4.062]], "O": [[2.696, 10.089, 2.547], [7.973, 10.572, 6.674], [10.405, 8.079, 6.262], [3.471, 0.627, 4.583], [4.621, 1.768, 10.064], [3.496, 7.356, 2.041], [8.138, 6.815, 4.83], [6.252, 0.484, 4.345], [7.907, 0.78, 1.447], [1.359, 1.5, 10.041], [9.441, 6.168, 2.67], [9.142, 5.871, 7.563], [6.795, 4.556, 5.284], [0.076, 3.872, 2.305], [5.891, 6.632, 0.314], [9.378, 9.158, 0.475], [2.155, 10.241, 8.313], [10.301, 9.571, 8.337], [10.041, 4.381, 5.101], [3.912, 7.611, 7.891], [6.297, 5.718, 2.878], [8.218, 5.685, 0.385], [6.091, 2.055, 7.399], [3.231, 6.573, 10.201], [8.993, 9.777, 4.118], [10.353, 6.715, 10.303], [2.989, 1.463, 7.063], [0.828, 10.648, 5.08], [2.312, 1.986, 1.768], [1.075, 6.865, 8.263], [1.421, 9.282, 10.683], [1.679, 4.182, 0.07], [5.15, 0.608, 1.547], [0.983, 6.317, 1.392], [3.547, 3.946, 8.243], [10.002, 3.486, 10.915], [10.086, 1.426, 6.405], [0.808, 6.824, 4.124], [6.065, 5.552, 8.425], [0.916, 3.785, 7.818], [6.568, 8.182, 6.698], [4.245, 3.277, 5.42], [8.034, 7.964, 9.058], [3.164, 4.806, 3.0], [2.65, 8.493, 5.417], [2.133, 5.214, 5.759], [8.078, 3.815, 2.245], [5.374, 8.805, 4.084], [10.198, 0.839, 0.158], [5.504, 3.229, 2.62], [4.759, 6.373, 5.205], [6.802, 8.969, 1.533], [5.554, 8.993, 9.753], [0.053, 8.984, 2.647], [8.248, 2.446, 4.604], [4.75, 10.18, 6.556], [4.499, 4.441, 0.472], [10.79, 1.21, 2.678], [8.618, 2.868, 8.33], [6.807, 3.218, 10.628], [1.386, 2.709, 4.776], [7.475, 0.234, 9.622]]}}, "run_times": ["r²SCAN response to a field in our DFT code, 3 runs (100 atoms): 33 to 38 s each on one H100."]}